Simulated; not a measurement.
{"material": "amorphous SiO₂/largely crystalline HfO₂ with an oxide layer of 75% Te and 25% Zr", "family": "dipole layers between amorphous silica and largely crystalline hafnia", "design": {"dopant": "Te", "codopant": "Zr", "share": 25}, "added_cations_1e14_per_cm2": {"Te": 5.44, "Zr": 1.81}, "method": "Learned potentials made this structure. NEP89 quenched the two films, and PET-MAD relaxed them, and then, with every mass set to 25 u, melted the middle of the stack at 5000 K, held it at 3200 K for 4.5 ps, cooled it to 1400 K in 9 ps and then to 100 K, and relaxed it. r²SCAN at 500 eV (PAW, Γ point, dipole correction) then relaxed it for up to 12 steps, towards 0.12 eV/Å. Atoms tagged 0 stayed where the potentials put them, and those tagged 2 moved as one body. The undoped stacks' and crystalline oxides' values were calculated beforehand in the DFT code, with the same PAW files. A threshold shift is the vacuum step of a blank, which is the same stack with a layer of HfO₂, less this stack's.", "check_against_measurements": "This method missed its check: for six elements, differences between mean shifts were 0.32 V off, where 0.25 was allowed and predicting no change gives 0.44. That supports a large change's direction, and not its size. The other quantities are unchecked. No measured shift was compared for Te. No measured shift was compared for Zr.", "limits": "There is no silicon channel, gate metal or fixed charge, and the layer was put at the interface by hand. The potentials have no explicit long-range electrostatics. PET-MAD's energies favour large dipoles more than r²SCAN's do, so it probably exaggerates differences between layers. The slab's free faces can set its gap. The melt's height is fixed by an assumed volume for each oxide, which the added thickness mostly repeats.", "note": "This is one small glass. Its step scatters from glass to glass by 0.6 to 1.2 V, depending on the layer, so only the mean of many is a prediction. A state's shares are as the DFT code divides it among the atoms, and another division would give other shares.", "zero_of_the_shifts": "The blank only adds HfO₂ to HfO₂, which should shift nothing, yet its vacuum step lies 0.26 ± 0.05 V from that of the stack with no layer, for an unknown cause. So the zero of these shifts is unsure by about that much, and those from the blank were mostly more negative than the measured ones.", "threshold_shift_of_all_cells_V": {"mean": -0.697, "standard_error": 0.067, "cells": 126, "mean_from_the_stack_with_no_layer": -0.439}, "r2SCAN": {"vacuum_step_hafnia_less_silica_eV": -2.473, "slab_gap_eV": 3.755, "highest_filled_state_shares": {"Si": 0.01, "O": 0.87, "Hf": 0.0, "Te": 0.12, "Zr": 0.0}, "lowest_empty_state_shares": {"Si": 0.02, "O": 0.48, "Hf": 0.06, "Te": 0.43, "Zr": 0.0}, "threshold_shift_V": 0.999, "largest_force_left_eV_per_angstrom": 0.116, "dopants": {"Te": {"effective_coordination_number": 3.11, "oxygen_bond_angstrom": 1.9, "share_of_its_oxygens_on_Si": 0.32, "share_of_its_oxygens_on_Hf": 0.58}, "Zr": {"effective_coordination_number": 5.09, "oxygen_bond_angstrom": 2.068, "share_of_its_oxygens_on_Si": 0.33, "share_of_its_oxygens_on_Hf": 0.58}}, "Si_O_Si_bridges": 42, "oxygens_on_one_Si": 12, "O_O_bonds": 0}, "structure_from_the_learned_potentials": {"cell_angstrom": [10.5, 10.5, 30.0], "elements": "Si Si O O O O O Si O O Si O O O Si O O O Si O O Si Si O O O O Si O O O O Si O Si O Si O Si O O O O O Si O Si Si Si O O Si Si O O O O O O Si O O O O O Si O Si Si O Si O O O O Hf O Hf Hf Hf O O O O O O Hf Hf Hf O O O Hf Hf Hf O O O O O Hf O O O O Hf Hf O O Hf O Hf O O O Hf Hf O O O Hf Hf O O Hf O Hf Hf O Hf O Hf O O O O O O O O O O O O O O Te Zr Te O O O O O O O O Te Te O O Te O Te Zr O O O", "tags": "000111010100000011001001000110110001111011011111100000000101101100010110222122122112112112122112112122221111222212121212121111222122111111112222111111111111111111111111", "positions_angstrom": [[7.484, 8.54, 6.28], [7.099, 0.85, 6.269], [1.597, 6.34, 5.938], [5.641, 0.128, 12.026], [5.365, 4.506, 12.215], [8.251, 0.241, 11.564], [4.735, 9.194, 8.947], [2.393, 7.359, 11.28], [6.748, 2.186, 5.403], [0.271, 0.629, 11.086], [2.865, 2.581, 6.405], [6.34, 3.605, 7.513], [8.898, 7.745, 6.327], [1.711, 3.65, 5.969], [1.023, 4.974, 6.58], [5.766, 0.5, 7.169], [2.811, 4.626, 13.027], [7.94, 4.679, 11.785], [5.43, 6.338, 6.044], [4.28, 2.982, 5.765], [6.721, 2.419, 11.2], [6.027, 9.98, 8.419], [9.657, 0.68, 8.099], [9.922, 3.042, 11.527], [5.428, 6.012, 7.659], [2.886, 7.628, 7.895], [1.308, 4.886, 8.182], [3.842, 4.876, 11.77], [1.501, 6.38, 10.359], [9.919, 5.189, 6.388], [6.649, 0.351, 9.592], [10.203, 5.679, 12.47], [6.574, 5.019, 8.296], [10.076, 2.051, 8.893], [5.82, 3.424, 5.972], [1.649, 2.668, 10.271], [6.818, 0.809, 11.115], [9.497, 9.673, 17.169], [2.512, 4.156, 14.543], [6.456, 7.503, 5.614], [3.954, 1.443, 10.201], [9.832, 5.001, 9.945], [7.07, 8.876, 7.828], [1.705, 7.742, 12.659], [6.585, 4.015, 11.262], [6.36, 4.727, 9.83], [9.525, 4.622, 11.494], [0.292, 9.658, 16.192], [9.562, 10.042, 10.865], [3.097, 2.569, 8.005], [2.08, 8.963, 5.809], [1.762, 10.338, 6.639], [2.645, 7.499, 6.29], [8.332, 1.097, 7.289], [2.472, 10.2, 8.083], [7.482, 9.965, 5.469], [10.321, 6.966, 8.339], [2.67, 8.678, 10.339], [4.007, 6.961, 5.601], [0.526, 5.826, 9.252], [7.323, 5.409, 14.179], [2.395, 1.121, 5.884], [9.41, 10.022, 9.224], [3.643, 4.092, 10.347], [0.201, 0.15, 6.969], [9.241, 6.435, 7.217], [7.943, 5.784, 7.909], [0.174, 2.114, 10.436], [3.154, 8.936, 8.817], [9.874, 8.644, 11.536], [3.104, 2.729, 9.627], [5.884, 4.93, 5.316], [5.763, 4.2, 22.667], [5.765, 7.701, 22.661], [8.29, 0.707, 22.861], [0.369, 7.542, 20.516], [8.288, 7.705, 22.858], [4.506, 0.7, 24.245], [5.801, 7.394, 16.888], [9.756, 4.203, 24.256], [3.036, 7.697, 22.852], [1.308, 9.404, 20.798], [1.768, 6.012, 21.043], [0.516, 0.713, 22.663], [6.548, 3.051, 16.285], [9.946, 2.723, 20.061], [4.508, 4.198, 24.25], [5.752, 0.844, 20.512], [8.118, 9.429, 18.516], [5.796, 2.452, 24.624], [4.007, 1.737, 17.52], [0.512, 4.201, 22.673], [9.756, 7.704, 24.245], [6.118, 4.176, 20.51], [8.275, 6.083, 18.963], [3.357, 2.446, 24.679], [1.56, 7.525, 18.908], [7.011, 2.399, 21.075], [0.548, 9.455, 24.607], [9.786, 5.12, 17.517], [1.925, 9.451, 23.14], [0.514, 7.699, 22.663], [3.04, 0.704, 22.854], [3.358, 9.448, 24.665], [9.841, 5.668, 20.261], [2.574, 9.451, 18.854], [3.007, 2.173, 19.279], [1.633, 9.484, 17.058], [8.607, 5.958, 24.678], [9.76, 0.704, 24.248], [5.767, 0.711, 22.665], [1.92, 2.451, 23.153], [3.737, 2.015, 13.05], [5.796, 9.452, 24.612], [1.845, 2.436, 21.06], [7.172, 5.953, 23.15], [7.929, 4.803, 15.92], [8.288, 4.204, 22.87], [6.684, 7.651, 18.893], [3.358, 5.953, 24.676], [3.092, 6.151, 19.249], [7.175, 9.455, 23.148], [1.848, 5.283, 15.576], [4.092, 6.553, 17.63], [5.626, 7.6, 20.594], [3.823, 8.073, 19.945], [4.505, 7.698, 24.24], [1.92, 5.948, 23.152], [8.609, 9.454, 24.676], [0.659, 4.156, 20.52], [0.547, 5.955, 24.624], [7.172, 2.454, 23.155], [2.192, 4.188, 19.061], [1.489, 0.813, 18.945], [3.868, 0.352, 19.931], [5.874, 5.419, 16.228], [7.124, 6.029, 20.994], [3.903, 3.706, 15.259], [6.791, 9.288, 16.854], [1.385, 2.948, 14.538], [8.608, 2.453, 24.684], [5.796, 5.952, 24.617], [0.548, 2.45, 24.627], [3.037, 4.2, 22.867], [6.466, 0.564, 18.595], [9.222, 7.935, 19.395], [3.742, 0.594, 11.967], [10.226, 7.548, 13.213], [6.622, 7.001, 13.423], [7.808, 6.596, 16.994], [7.065, 4.496, 18.801], [4.723, 2.767, 20.108], [9.704, 5.984, 15.029], [3.764, 6.484, 11.504], [4.318, 9.353, 17.561], [8.994, 0.074, 19.881], [0.208, 8.504, 15.048], [5.426, 0.272, 16.943], [0.312, 2.409, 16.03], [5.654, 7.709, 14.884], [0.233, 0.632, 15.38], [4.962, 3.874, 16.856], [4.665, 5.66, 20.384], [0.388, 6.315, 16.406], [0.132, 0.893, 20.482], [8.196, 7.966, 13.575], [6.541, 9.465, 20.95], [9.186, 3.105, 15.503]]}, "structure_after_r2SCAN": {"cell_angstrom": [10.5, 10.5, 30.0], "elements": "Si Si O O O O O Si O O Si O O O Si O O O Si O O Si Si O O O O Si O O O O Si O Si O Si O Si O O O O O Si O Si Si Si O O Si Si O O O O O O Si O O O O O Si O Si Si O Si O O O O Hf O Hf Hf Hf O O O O O O Hf Hf Hf O O O Hf Hf Hf O O O O O Hf O O O O Hf Hf O O Hf O Hf O O O Hf Hf O O O Hf Hf O O Hf O Hf Hf O Hf O Hf O O O O O O O O O O O O O O Te Zr Te O O O O O O O O Te Te O O Te O Te Zr O O O", "tags": "000111010100000011001001000110110001111011011111100000000101101100010110222122122112112112122112112122221111222212121212121111222122111111112222111111111111111111111111", "positions_angstrom": [[7.484, 8.54, 6.28], [7.099, 0.85, 6.269], [1.597, 6.34, 5.938], [5.675, 0.137, 12.032], [5.44, 4.522, 12.205], [8.287, 0.195, 11.562], [4.735, 9.194, 8.947], [2.466, 7.338, 11.239], [6.748, 2.186, 5.403], [0.308, 0.645, 11.072], [2.865, 2.581, 6.405], [6.34, 3.605, 7.513], [8.898, 7.745, 6.327], [1.711, 3.65, 5.969], [1.023, 4.974, 6.58], [5.766, 0.5, 7.169], [2.91, 4.66, 12.974], [7.987, 4.676, 11.787], [5.43, 6.338, 6.044], [4.28, 2.982, 5.765], [6.781, 2.406, 11.192], [6.027, 9.98, 8.419], [9.657, 0.68, 8.099], [9.968, 3.05, 11.533], [5.428, 6.012, 7.659], [2.886, 7.628, 7.895], [1.308, 4.886, 8.182], [3.934, 4.882, 11.709], [1.527, 6.377, 10.352], [9.919, 5.189, 6.388], [6.663, 0.338, 9.596], [10.246, 5.706, 12.432], [6.574, 5.019, 8.296], [10.076, 2.051, 8.893], [5.82, 3.424, 5.972], [1.677, 2.697, 10.269], [6.863, 0.794, 11.113], [9.898, 9.73, 17.184], [2.759, 4.148, 14.49], [6.456, 7.503, 5.614], [3.958, 1.413, 10.196], [9.849, 5.0, 9.934], [7.07, 8.876, 7.828], [1.857, 7.702, 12.665], [6.646, 4.002, 11.252], [6.4, 4.719, 9.832], [9.567, 4.626, 11.482], [0.632, 9.703, 16.133], [9.62, 10.039, 10.854], [3.097, 2.569, 8.005], [2.08, 8.963, 5.809], [1.762, 10.338, 6.639], [2.645, 7.499, 6.29], [8.332, 1.097, 7.289], [2.472, 10.2, 8.083], [7.482, 9.965, 5.469], [10.321, 6.966, 8.339], [2.68, 8.687, 10.34], [4.007, 6.961, 5.601], [0.54, 5.833, 9.246], [7.597, 5.499, 14.165], [2.395, 1.121, 5.884], [9.43, 10.018, 9.222], [3.72, 4.068, 10.312], [0.201, 0.15, 6.969], [9.241, 6.435, 7.217], [7.943, 5.784, 7.909], [0.205, 2.129, 10.422], [3.154, 8.936, 8.817], [10.01, 8.652, 11.516], [3.131, 2.716, 9.618], [5.884, 4.93, 5.316], [6.181, 4.306, 22.577], [6.184, 7.807, 22.57], [8.709, 0.813, 22.771], [0.775, 7.652, 20.43], [8.706, 7.811, 22.768], [4.925, 0.806, 24.154], [6.154, 7.498, 16.819], [10.174, 4.309, 24.166], [3.455, 7.803, 22.761], [1.721, 9.513, 20.714], [2.183, 6.119, 20.96], [0.934, 0.819, 22.573], [6.815, 3.132, 16.216], [10.374, 2.814, 19.981], [4.926, 4.304, 24.16], [6.164, 0.955, 20.417], [8.488, 9.52, 18.497], [6.215, 2.558, 24.534], [4.436, 1.86, 17.42], [0.93, 4.307, 22.583], [10.175, 7.81, 24.155], [6.529, 4.272, 20.413], [8.673, 6.178, 18.891], [3.775, 2.552, 24.589], [1.953, 7.638, 18.826], [7.424, 2.505, 20.99], [0.966, 9.561, 24.517], [10.12, 5.177, 17.434], [2.343, 9.557, 23.05], [0.933, 7.805, 22.572], [3.459, 0.81, 22.764], [3.776, 9.554, 24.575], [10.275, 5.765, 20.146], [2.988, 9.543, 18.734], [3.423, 2.273, 19.19], [2.018, 9.579, 16.944], [9.025, 6.064, 24.588], [10.178, 0.81, 24.158], [6.186, 0.817, 22.575], [2.339, 2.557, 23.063], [3.855, 2.091, 12.987], [6.214, 9.558, 24.522], [2.272, 2.534, 20.971], [7.591, 6.059, 23.06], [8.245, 4.863, 15.884], [8.706, 4.31, 22.78], [7.066, 7.747, 18.815], [3.776, 6.059, 24.586], [3.488, 6.253, 19.17], [7.593, 9.561, 23.058], [2.111, 5.237, 15.574], [4.426, 6.721, 17.546], [6.022, 7.696, 20.509], [4.224, 8.179, 19.872], [4.924, 7.804, 24.15], [2.338, 6.054, 23.062], [9.028, 9.56, 24.586], [1.076, 4.252, 20.426], [0.965, 6.061, 24.534], [7.591, 2.56, 23.065], [2.594, 4.287, 18.974], [1.914, 0.91, 18.841], [4.282, 0.464, 19.834], [6.211, 5.51, 16.227], [7.539, 6.126, 20.909], [4.225, 3.803, 15.124], [7.193, 9.384, 16.79], [1.676, 2.911, 14.555], [9.027, 2.559, 24.594], [6.214, 6.058, 24.526], [0.967, 2.556, 24.537], [3.455, 4.306, 22.777], [6.866, 0.683, 18.497], [9.586, 8.03, 19.382], [3.795, 0.629, 11.974], [10.391, 7.555, 13.187], [6.852, 7.044, 13.384], [8.176, 6.685, 16.922], [7.487, 4.579, 18.72], [5.138, 2.867, 20.018], [10.033, 6.016, 14.962], [3.855, 6.482, 11.402], [4.737, 9.496, 17.466], [9.403, 0.19, 19.818], [0.477, 8.522, 15.03], [5.868, 0.386, 16.826], [0.57, 2.411, 16.015], [5.914, 7.796, 14.832], [0.479, 0.664, 15.309], [5.228, 3.963, 16.744], [5.081, 5.764, 20.275], [0.715, 6.364, 16.33], [0.561, 0.985, 20.391], [8.379, 8.042, 13.568], [6.968, 9.568, 20.842], [9.472, 3.138, 15.472]]}, "run_times": ["melt and quench of 2 cells with the learned potential PET-MAD, 64 runs (168 atoms): 2,189 to 7,628 s each on 4 vCPUs (AMD EPYC, Intel Xeon).", "r²SCAN relaxation, 128 runs (168 atoms): 124 to 956 s each on 16 vCPUs (AMD EPYC, Intel Xeon).", "HSE06 single point, 3 runs (168 atoms): 392 to 545 s each on 16 vCPUs (AMD EPYC)."]}